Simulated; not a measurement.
{"formula": "Sr3Ni4Sn4", "space_group": "I-43m", "property": "Bader charges", "method": {"name": "r²SCAN, with Bader's analysis of the density", "program": "our DFT code", "known_error": "In our tests on over 100 crystals, our DFT code's and VASP's mean charges of an element differed by 0.01 e in the median, and by about 0.3 e at most, in perchlorates, where our DFT code's match a calculation with all the electrons."}, "notes": ["A Bader charge is not an oxidation state: in a salt it's usually smaller, and in an alloy it also counts how the atoms share the space.", "Our own script averages the atoms' charges, and gives any maximum of the density on a bond between two like atoms of a non-metal or metalloid to those atoms.", "Electrons between the atoms, as in an electride, count as an atom's unless the density has a maximum there.", "The values leave out spin–orbit coupling.", "The remaining notes are on the crystal's structure and ground state.", "r²SCAN can give a metal moments that are too large, or that the real one lacks, and can choose the wrong order."], "structure": {"cell": {"a": 7.899}, "sites": [["Sr", "6b", 0, 0.5, 0.5], ["Ni", "8c", 0.1182, 0.1182, 0.1182], ["Sn", "8c", 0.3039, 0.3039, 0.3039]], "relaxed_in": "r²SCAN", "starting_structure": "a calculated one from the Alexandria database"}, "values": {"mean_charges_e": {"Sr": 1.31, "Ni": -0.43, "Sn": -0.55}, "mean_basin_volumes_Å3": {"Sr": 19.7, "Ni": 16.2, "Sn": 30.6}}, "ground_state": {"method": "r²SCAN", "program": "our DFT code", "energy_above_hull_meV_per_atom": 50, "magnetic_order": "ferromagnetic"}, "run_times": {"this_property": ["Our DFT code, r²SCAN single point with Bader charges (11 atoms, 8×8×8 k-mesh, spin-polarised): 75 s on 4 vCPUs (AMD EPYC)."]}}